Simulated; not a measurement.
{"formula": "BaCuO2", "space_group": "P4/mmm", "property": "magnetic ordering temperature, exchange couplings and magnons", "method": {"name": "r²SCAN linear response, with a classical Monte Carlo", "program": "The DFT code and UppASD 6.0.2", "known_error": "On insulators it came within a fifth of the measured ordering temperature for 10 of 16 in our first test, but within a quarter for only 3 of 11 in a second, where it gave 0.5 to 5 times the measured one."}, "notes": ["These values belong to the calculated collinear order, which may well not be the real one, and another order would have others.", "The spins are turned slightly, with all the electrons free to relax, and the energy is mapped on E = −Σ J e·e over pairs of unit vectors, so a positive J favours parallel spins.", "The response is on a k-mesh of 216 points, with 92 empty bands and a smearing of 0.05 eV.", "The response leaves out the U with which the crystal was relaxed.", "The Curie–Weiss temperature is much rougher than an ordering temperature, and can have the wrong sign where couplings compete.", "The remaining notes are on the crystal's structure and ground state.", "In our tests on ten oxides and oxychlorides of divalent Cu, the gap in r²SCAN with a U missed measured ones by 0.4 eV on average, and was from 1.0 too narrow to 0.4 too wide.", "r²SCAN+U can choose the wrong magnetic order, or give one to a crystal that really has none."], "caution": "Some of these results are doubtful; see the notes after them.", "values": {"neel_temperature_K": null}, "structure": {"cell": {"a": 3.986, "c": 3.812}, "sites": [["Ba", "1a", 0, 0, 0], ["Cu", "1d", 0.5, 0.5, 0.5], ["O", "2e", 0, 0.5, 0.5]], "relaxed_in": "r²SCAN+U (U = 3 eV on Cu)", "starting_structure": "a calculated one from the Alexandria database"}, "ground_state": {"method": "r²SCAN+U", "program": "dft", "energy_above_hull_meV_per_atom": 65, "magnetic_order": "antiferromagnetic"}, "notes_on_the_results": {"notes": ["Since this calculation closes the gap, none of the figures below is given as a value.", "In this calculation it is a metal, although the ground state has a gap, so what follows are a metal's couplings and may be far from the insulator's. Its spins are Cu 0.48 μB, with what they induce around them.", "The chief couplings in meV, each with the first atom's number of such neighbours and how their spins lie: Cu–Cu −0.16 (2 at 3.81 Å, opposed), −14.9 (4 at 3.99 Å, opposed), +5.6 (4 at 5.64 Å, parallel), −12.4 (4 at 7.97 Å, parallel), −1.7 (8 at 8.91 Å, opposed), +7.3 (4 at 11.28 Å, parallel).", "All of one atom's couplings add up to: Cu +56.7 meV. In such a sum each counts as positive where it favours this order. The model fades them out between 7 and 14 Å, and each sum is of the faded ones, though the chief couplings are given whole. In the model, parallel spins lie 71 meV per spin above this order, with the structure held.", "Cooled in UppASD, the model ends in a spiral or canted state, 3.1 meV per spin below this order. That gain is 9.8% of the cooled state's energy. In that state the Cu–Cu pairs at 3.99 Å that are opposed in this order have a mean cosine of −0.24, and the Cu–Cu pairs at 7.97 Å that are parallel in this order have a mean cosine of −0.88.", "In a classical Monte Carlo (UppASD) the cooled state orders at 95 K, against 243 K in mean field. That state isn't the collinear order that was calculated. Couplings from small turns may not hold so far from the calculated order, so they suggest only that turning some spins would lower it. In one direction its order has next to no stiffness, since its layers or chains are hardly coupled or since couplings cancel, and a lone layer or chain of such spins never quite orders. So the Monte Carlo's figure is only an estimate: the temperature at which the order spreads across the finite sample that was simulated, or across one of its layers. Whether and where the real crystal orders would depend on its anisotropy and on quantum fluctuations, which are left out. The Curie–Weiss temperature is −331 K.", "The remaining notes are on the crystal's structure and ground state.", "The crystal lies 65 meV per atom above another structure of this formula, one from the Materials Project in space group Cmcm."]}, "run_times": {"this_property": ["r²SCAN single point (8 atoms, 5×5×5 k-mesh, spin-polarised, light settings): 10 s on 4 vCPUs (Intel Xeon).", "r²SCAN single point with exchange couplings (8 atoms, 6×6×6 k-mesh, spin-polarised): 69 s on 16 vCPUs (Intel Xeon).", "UppASD, classical Heisenberg Monte Carlo temperature scan with the model's ground state (2 spins and 186 couplings per cell, supercells of some thousands of spins): 57 s on 16 vCPUs (Intel Xeon).", "Together these used 34 vCPU-minutes."]}}